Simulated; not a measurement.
{"formula": "K3PaSe4", "space_group": "Cmmm", "property": "Bader charges", "method": {"name": "r²SCAN+rVV10, with Bader's analysis of the density", "program": "our DFT code", "known_error": "In our tests on over 100 crystals, our DFT code's and VASP's mean charges of an element differed by 0.01 e in the median, and by about 0.3 e at most, in perchlorates, where our DFT code's match a calculation with all the electrons."}, "notes": ["Sites are numbered by element in the order of the structure's list, and are given only where an element's atoms differ by 0.05 e or more.", "A Bader charge is not an oxidation state: in a salt it's usually smaller, and in an alloy it also counts how the atoms share the space.", "Our own script averages the atoms' charges, and gives any maximum of the density on a bond between two like atoms of a non-metal or metalloid to those atoms.", "The values leave out spin–orbit coupling.", "The remaining notes are on the crystal's structure and ground state.", "Few compounds of Pa have been made, so a missing competing phase is likelier than usual.", "The gap in r²SCAN+rVV10 is typically 20 to 30% too narrow, by our tests.", "With spin–orbit coupling a gap in r²SCAN+rVV10 is usually too narrow, so it needn't be nearer the real one than the gap without."], "caution": "The crystal's structure or ground state is in some doubt; see the notes after the results.", "structure": {"cell": {"a": 9.173, "b": 12.664, "c": 4.34}, "sites": [["K", "2a", 0, 0, 0], ["K", "4f", 0.25, 0.25, 0.5], ["Pa", "2b", 0.5, 0, 0], ["Se", "4h", 0.294, 0, 0.5], ["Se", "4i", 0, 0.288, 0]], "relaxed_in": "r²SCAN+rVV10", "starting_structure": "a calculated one from the Open Quantum Materials Database"}, "values": {"mean_charges_e": {"K": 0.8, "Pa": 2.18, "Se": -1.14}, "charges_of_unlike_sites_e": {"K1": 0.83, "K2": 0.78}, "mean_basin_volumes_Å3": {"K": 21.9, "Pa": 20.7, "Se": 41.4}}, "ground_state": {"method": "r²SCAN+rVV10", "program": "our DFT code", "energy_above_hull_meV_per_atom": 34, "magnetic_order": "none"}, "notes_on_the_results": {"notes": ["The remaining notes are on the crystal's structure and ground state.", "The crystal lies 34 meV per atom above another structure of this formula, one built by analogy with a form of K₃USe₄, in space group P2/c."]}, "run_times": {"this_property": ["Our DFT code, r²SCAN+rVV10 single point with Bader charges (8 atoms, 144 k-points): 27 s on 4 vCPUs (Intel Xeon)."]}}